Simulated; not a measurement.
{"formula": "Sr2YWO6", "space_group": "P2_1/c", "property": "band gap and magnetic moments under pressure", "method": {"name": "r²SCAN+U (U = 3 eV on W), from cells of slightly less and more volume with the shape and atoms relaxed, at 0 K", "program": "dft", "known_error": "In our tests of r²SCAN on nine mostly stiff crystals without moments, the gap's dE/d ln V was on average 1.0 eV from the measured one and its dE/dP 7 meV per GPa, though a soft crystal's error per GPa can be many times that, and those tests say nothing of a magnet's slopes."}, "notes": ["The slopes leave out spin–orbit coupling, which can change them.", "The remaining notes are on the crystal's structure and ground state.", "The gap in r²SCAN+U may be too narrow, but a U on Mo or W can also open a gap in a crystal that is really a metal.", "The magnetic orders were compared without spin–orbit coupling, which is strong on W, and can change which is lowest.", "r²SCAN+U can choose the wrong magnetic order, or give one to a crystal that really has none.", "A U can give moments to a compound with one d electron that really has none, as it does the metal SrVO₃, and VO₂, whose ions really pair."], "caution": "Some of these results are doubtful; see the notes after them.", "structure": {"cell": {"a": 5.788, "b": 5.832, "c": 10.154, "beta": 125.39}, "sites": [["Sr", "4e", 0.2478, 0.0379, 0.7524], ["Y", "2a", 0, 0, 0], ["W", "2d", 0.5, 0, 0.5], ["O", "4e", 0.1936, 0.1873, 0.4655], ["O", "4e", 0.2648, 0.7191, 0.4584], ["O", "4e", 0.3389, 0.0188, 0.2639]], "relaxed_in": "r²SCAN+U (U = 3 eV on W)", "starting_structure": "a calculated one from the Alexandria database"}, "values": {"gap_slope_with_pressure_meV_per_GPa": null, "gap_slope_with_log_volume_eV": null, "least_direct_gap_slope_with_log_volume_eV": null, "log_moment_slope_with_log_volume": 0.69, "hydrostatic_bulk_modulus_GPa": 144}, "ground_state": {"method": "r²SCAN+U", "program": "dft", "energy_above_hull_meV_per_atom": 14, "band_gap_eV": 1.18, "band_gap_with_spin_orbit_eV": 1.19, "magnetic_order": "ferromagnetic", "kind_of_order_is_decided_in_this_method": false}, "notes_on_the_results": {"notes": ["With 2% less and more volume (steps of 0.02 in ln V), and the shape and atoms relaxed, in the same magnetic order, the pressure changes by +2.99 and −2.77 GPa, which is a bulk modulus of 144 GPa. Each 1% of volume changes a by 0.28%, b by 0.37% and c by 0.32%, and the angles too.", "The r²SCAN+U gap changes by +24 meV when squeezed and by −13 meV when stretched. Those make no single slope. The squeezed side alone gives a dE/d ln V of −1.21 eV and the stretched side −0.65, and neither counts as a result.", "The least direct gap changes by +38 meV when squeezed and by −8 meV when stretched. Those make no single slope. The squeezed side alone gives a dE/d ln V of −1.92 eV and the stretched side −0.42, and neither counts as a result.", "The integral of the spin density's size, which is 0.11 μB per atom, changes by −1.41% when squeezed and by +1.35% when stretched, so d ln m/d ln V is 0.69. The net moment doesn't change.", "The remaining notes are on the crystal's structure and ground state.", "The lowest calculated mixture of competing phases rests on the fitted energy of W, with which that metal's compounds are usually off by 0.1 eV for each of its atoms, and seldom by over 0.3. Alloys and other metal-rich compounds of W are left out in r²SCAN+U, and one of them might lower the mixture.", "The magnetic order is undecided, since the lowest states are too close to rank with confidence.", "The gap depends on the order: in r²SCAN+U and on the same k-points, another state, with opposed spins and no net moment, has a gap that is 0.26 eV wider."]}, "run_times": {"this_property": ["r²SCAN+U relaxation in a fixed cell, 7 runs (20 atoms, 150 k-points, spin-polarised): from 32 s (1 step) to 1.8 min (7 steps) on 16 vCPUs (Intel Xeon), summing to 9.9 min.", "r²SCAN+U single point with band energies, 3 runs (20 atoms, 150 k-points, bands at 61 k-points, spin-polarised): 31 to 88 s each on 16 vCPUs, summing to 2.5 min.", "Together these used 3.3 vCPU-hours."]}}